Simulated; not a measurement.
{"formula": "Hf4CTe5", "space_group": "C2/m", "property": "electric field gradients and quadrupole couplings", "method": {"name": "r²SCAN", "program": "dft", "known_error": "In our tests on 74 crystals, 83 quadrupole couplings of various elements lay typically 10% from the measured ones, and within 25% four times in five, though small ones can be far off."}, "notes": ["The gradients are for atoms at rest. Vzz is the tensor's principal value of largest size. A coupling is the size of eQVzz/h, for the isotope's tabulated quadrupole moment Q (Stone, IAEA, INDC(NDS)-0833, 2021). A site's number counts its element's sites in the structure's order.", "Spin–orbit coupling is left out, which can move the gradients at and beside Hf and Te. In our tests it moved some heavy elements' by next to nothing, and Bi's in Bi₂Se₃ by over half."], "caution": "Some of these results are doubtful; see the notes after them.", "structure": {"cell": {"a": 17.436, "b": 3.718, "c": 7.866, "beta": 102.23}, "sites": [["Hf", "4i", 0.133, 0, 0.0654], ["Hf", "4i", 0.4987, 0, 0.2012], ["C", "2a", 0, 0, 0], ["Te", "2c", 0, 0, 0.5], ["Te", "4i", 0.3303, 0, 0.1804], ["Te", "4i", 0.336, 0, 0.6584]], "relaxed_in": "r²SCAN", "starting_structure": "a calculated one from the Alexandria database"}, "values": {"sites": {"Hf1": {"Vzz_1e21_V_per_m2": 9.07, "asymmetry": 0.68, "Vzz_axis": "towards a neighbouring C", "isotope": "177Hf", "quadrupole_coupling_size_MHz": 739, "highest_NQR_line_MHz": 151}, "Hf2": {"Vzz_1e21_V_per_m2": -8.02, "asymmetry": 0.41, "Vzz_axis": "at 85° to its shortest bond (to C)", "isotope": "177Hf", "quadrupole_coupling_size_MHz": 653, "highest_NQR_line_MHz": 138}, "C": {"Vzz_1e21_V_per_m2": -1.47, "asymmetry": 0.22}, "Te1": {"Vzz_1e21_V_per_m2": 10.0, "asymmetry": 0.41}, "Te2": {"Vzz_1e21_V_per_m2": 9.81, "asymmetry": 0.97}, "Te3": {"Vzz_1e21_V_per_m2": -5.59, "asymmetry": 0.45}}}, "ground_state": {"method": "r²SCAN", "program": "dft", "energy_above_hull_meV_per_atom": 101, "magnetic_order": "none"}, "notes_on_the_results": {"notes": ["At C, Te1, Te2 and Te3, a coarser mesh of k-points may change the gradient by up to a quarter, or by 0.04 × 10²¹ V/m² where it is small.", "Where the asymmetry is near 1, Vzz's sign and axis say little."]}, "run_times": {"this_property": ["r²SCAN single point with electric field gradients, 2 runs (10 atoms): 35 s (1,728 k-points) and 40 s (756 k-points) on 16 vCPUs."]}}